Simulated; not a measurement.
{"formula": "SrAgPuS3", "space_group": "Cmcm", "property": "Bader charges", "method": {"name": "r²SCAN, with Bader's analysis of the density", "program": "our DFT code", "known_error": "In our tests on over 100 crystals, our DFT code's and VASP's mean charges of an element differed by 0.01 e in the median, and by about 0.3 e at most, in perchlorates, where our DFT code's match a calculation with all the electrons."}, "notes": ["A Bader charge is not an oxidation state: in a salt it's usually smaller, and in an alloy it also counts how the atoms share the space.", "Our own script averages the atoms' charges, and gives any maximum of the density on a bond between two like atoms of a non-metal or metalloid to those atoms.", "The values leave out spin–orbit coupling.", "The remaining notes are on the crystal's structure and ground state.", "A partly filled 5f shell has several states in r²SCAN, and a calculation can end in one that is up to 0.1 eV per atom above the lowest, with another gap and another ranking of the magnetic orders.", "r²SCAN puts the filled 5f levels of plutonium too high and the empty ones too low, so the real gap may be much wider than r²SCAN's.", "r²SCAN can choose the wrong magnetic order, or give one to a crystal that really has none."], "caution": "The crystal's structure or ground state is in some doubt; see the notes after the results.", "values": {"mean_charges_e": {"Ag": 0.22, "Sr": 1.57, "Pu": 1.8, "S": -1.2}, "mean_basin_volumes_Å3": {"Ag": 18.9, "Sr": 19.5, "Pu": 20.1, "S": 28.3}}, "structure": {"cell": {"a": 4.128, "b": 13.278, "c": 10.469}, "sites": [["Ag", "4c", 0, 0.4759, 0.25], ["Sr", "4c", 0, 0.7509, 0.25], ["Pu", "4a", 0, 0, 0], ["S", "4c", 0, 0.0888, 0.25], ["S", "8f", 0, 0.3609, 0.0607]], "relaxed_in": "r²SCAN", "starting_structure": "a calculated one from the Alexandria database"}, "ground_state": {"method": "r²SCAN", "program": "our DFT code", "energy_above_hull_meV_per_atom": 20, "magnetic_order": "ferromagnetic", "kind_of_order_is_decided_in_this_method": false}, "notes_on_the_results": {"notes": ["The remaining notes are on the crystal's structure and ground state.", "The ground state's moments on plutonium are the spins alone, without the orbital moments that spin–orbit coupling brings. The real moments on plutonium, and their order, may be quite different, or they may vanish.", "The magnetic order is undecided, since the lowest states are too close to rank with confidence.", "The gap depends on the order: in r²SCAN and on the same k-points, another state, with opposed spins and no net moment, has a gap that is 0.11 eV wider.", "The magnetic order is in doubt, since the runs that ranked the orders may have filled the orbitals differently."]}, "run_times": {"this_property": ["Our DFT code, r²SCAN single point with Bader charges (12 atoms, 144 k-points, spin-polarised): 51 s on 16 vCPUs (Intel Xeon)."]}}